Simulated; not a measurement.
{"formula": "Lu4NiGa12", "space_group": "Im-3m", "property": "plasma frequency and Fermi velocity", "method": {"name": "r²SCAN", "program": "The DFT code and BoltzTraP2 26.3.1", "known_error": "In our tests on 28 metals, its plasma frequencies missed the measured ones by 13% in the median and were mostly too high, most of all in the magnets Fe and FeSn, at 1.7 and 2.6 times the measured."}, "notes": ["BoltzTraP2 interpolated the bands from 3276 irreducible k-points. The sums over the Fermi surface are at 300 K, without spin–orbit coupling. The plasma frequency is Drude's, unscreened. All electrons are taken to have one mean free path λ, which isn't calculated. Correlations that make electrons heavier are left out."], "structure": {"cell": {"a": 8.391}, "sites": [["Lu", "8c", 0.25, 0.25, 0.25], ["Ni", "2a", 0, 0, 0], ["Ga", "12d", 0.25, 0, 0.5], ["Ga", "12e", 0.2872, 0, 0]], "relaxed_in": "r²SCAN", "starting_structure": "a calculated one from the Materials Project"}, "values": {"plasma_frequency_eV": 3.27, "rms_fermi_velocity_1e5_m_per_s": 6.45, "resistivity_times_mean_free_path_1e-16_ohm_m2": 32.2}, "ground_state": {"method": "r²SCAN", "program": "dft", "energy_above_hull_meV_per_atom": 0, "magnetic_order": "none"}, "notes_on_the_results": {"notes": ["On their own k-mesh, these sums have 0.17 states per eV and atom at the Fermi level."]}, "run_times": {"this_property": ["r²SCAN single point with band energies (17 atoms, 6×6×6 k-mesh, bands at 20 k-points): 21 s on 4 vCPUs (AMD EPYC).", "r²SCAN single point with band energies, 16 runs (17 atoms, 6×6×6 k-mesh): from 9 s (bands at 35 k-points) to 66 s (bands at 819 k-points) on 16 vCPUs (AMD EPYC), summing to 12 min.", "BoltzTraP2, band interpolation and Boltzmann transport, 6 runs (17 atoms, 6 bands): from 9 s (20 irreducible k-points) to 45 s (1,240 irreducible k-points) on 4 vCPUs (Intel Xeon), summing to 1.8 min.", "BoltzTraP2, band interpolation and Boltzmann transport (17 atoms, 6 bands, 3,276 irreducible k-points): 2.0 min on 32 vCPUs (AMD EPYC).", "Together these used 4.3 vCPU-hours."]}}